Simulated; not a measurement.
{"formula": "Ca3PaPu2N6", "space_group": "C2/m", "property": "orbital make-up of the electronic states", "method": {"name": "r²SCAN, with Löwdin's projections of the states", "program": "our DFT code", "known_error": "In our tests on 61 crystals, our DFT code and VASP agreed within 0.05 eV on a centre and 1 point on a share nine times in ten, but another choice of orbitals often changes a share by 10 to 60% of itself, and typically moves a centre by 0.1 eV, or by 0.3 for an early metal's d and 0.7 for a metal's p."}, "notes": ["Our DFT code projects the states on free atoms' orbitals, made orthogonal by Löwdin's method, and our own script averages over energy, so counts and shares are approximate.", "A shell's centre is the mean energy of the middle 80% of its filled states, over all its element's atoms, and its marks are the means around their 10% and 90% points. Its count includes its share of the bonds, so a formally empty shell has one too.", "What a shell has below the lowest energy that is counted, as in the 2s bands of N, O and F, is left out, so its count can be short.", "Energies are from the Fermi level, and states are counted down to −12 eV. A shell may have gaps between its marks, so its centre is a mean and needn't be a level. Weight in a distant band can pull a mark far out, and the centre too.", "In reality the 5f states of Pa and Pu are much changed by spin–orbit coupling and by correlation, which are left out, so their figures are only a rough guide.", "Densities of states are of both spins, and are converged to about 5%, except beside narrow peaks and in dips. Those at the Fermi level are averaged over about 0.1 eV, so beside a steep edge they take in its tail.", "The rest of the states lies in shells that aren't named, such as most elements' outer s, or in no orbital, as between the atoms. Most metals' empty p shells aren't projected on, so their neighbours' counts and shares take in part of that weight.", "The empty d shell of Ca is projected on for the shares, and not for the counts.", "The d shells of Ca, Pa and Pu are wide enough to take in part of the neighbours' states, so their weight in the filled states and at the Fermi level can be too high.", "The remaining notes are on the crystal's structure and ground state.", "Few compounds of Pa have been made, so a missing competing phase is likelier than usual.", "A partly filled 5f shell has several states in r²SCAN, and a calculation can end in one that is up to 0.1 eV per atom above the lowest, with another gap and another ranking of the magnetic orders. In our tests, r²SCAN's volumes for metals with moments on plutonium ran from 6% too small to 10% too large.", "The ground state's moments on plutonium are the spins alone, without the orbital moments that spin–orbit coupling brings. The real moments on plutonium, and their order, may be quite different, and in many such metals they vanish.", "DFT can miss strong correlation in the 5f bands of protactinium and plutonium, so the real states at the Fermi level may be quite different.", "r²SCAN can give a metal moments that are too large, or that the real one lacks, and can choose the wrong order."], "caution": "The crystal's structure or ground state is in some doubt; see the notes after the results.", "structure": {"cell": {"a": 6.13, "b": 10.581, "c": 6.046, "beta": 109.42}, "sites": [["Ca", "2a", 0, 0, 0], ["Ca", "4g", 0, 0.3332, 0], ["Pa", "2d", 0, 0.5, 0.5], ["Pu", "4h", 0, 0.1659, 0.5], ["N", "4i", 0.2559, 0, 0.7221], ["N", "8j", 0.236, 0.3376, 0.7189]], "relaxed_in": "r²SCAN", "starting_structure": "a calculated one from the Alexandria database"}, "values": {"filled_shells": {"Pa 6d": {"electrons_per_atom": 2.0, "centre_eV": -3.6, "lower_mark_eV": -4.7, "upper_mark_eV": -2.1}, "Pa 5f": {"electrons_per_atom": 1.5, "centre_eV": -2.45, "lower_mark_eV": -3.8, "upper_mark_eV": -0.9}, "Pu 6d": {"electrons_per_atom": 1.6, "centre_eV": -3.31, "lower_mark_eV": -4.5, "upper_mark_eV": -1.9}, "Pu 5f": {"electrons_per_atom": 5.0, "centre_eV": -1.45, "lower_mark_eV": -3.0, "upper_mark_eV": -0.5}, "N 2p": {"electrons_per_atom": 4.1, "centre_eV": -2.96, "lower_mark_eV": -4.2, "upper_mark_eV": -1.8}}, "states_at_the_fermi_level_per_eV_per_atom": 0.36, "mean_states_per_eV_per_atom_in_ranges_from_the_fermi_level": {"−1.5 to 0 eV": 0.47, "−0.3 to 0 eV": 0.28, "0 to 0.3 eV": 0.32, "0 to 1.5 eV": 0.55}, "shares_at_the_fermi_level_percent": {"Pu 5f": 79, "Pa 5f": 5, "Ca 3d": 5, "N 2p": 4, "Pu 6d": 3, "Pa 6d": 1, "the rest": 1}, "states_at_the_fermi_level_per_eV_per_atom_of_its_element": {"Ca 3d": 0.069, "Pa 6d": 0.057, "Pa 5f": 0.24, "Pu 6d": 0.075, "Pu 5f": 1.72, "N 2p": 0.032}}, "ground_state": {"method": "r²SCAN", "program": "our DFT code", "energy_above_hull_meV_per_atom": 21, "magnetic_order": "ferromagnetic", "kind_of_order_is_decided_in_this_method": false}, "notes_on_the_results": {"notes": ["Within 1.5 eV of the Fermi level the density of states, per eV and atom and averaged over about 0.1 eV, is highest (0.86) at −1.10 eV. It stays above half of that from −1.53 to −0.63 eV, which reaches beyond those 1.5 eV. Unaveraged, it is under 0.002, as in a gap or a very light band, from about −0.52 to −0.27 eV.", "The remaining notes are on the crystal's structure and ground state.", "The magnetic order is undecided, since the lowest states are too close to rank with confidence."]}, "run_times": {"this_property": ["Our DFT code, r²SCAN single point with density of states, 2 runs (12 atoms, 294 k-points, 2,028-point k-mesh for the density of states, spin-polarised): 2.2 to 3.0 min each on 16 vCPUs (Intel Xeon).", "Of these, the runs added for the analysis of the shells (methods run: r²SCAN) used 36 vCPU-minutes.", "Of these, the runs added for the analysis of the Fermi level (methods run: r²SCAN) used 47 vCPU-minutes.", "A calculation may also rest on runs that weren't added for it."]}}